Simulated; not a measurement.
{"material": "amorphous SiO₂/largely crystalline HfO₂ with an oxide layer of 50% Mo and 50% Pm", "family": "dipole layers between amorphous silica and largely crystalline hafnia", "design": {"dopant": "Mo", "codopant": "Pm", "share": 50}, "added_cations_1e14_per_cm2": {"Mo": 3.63, "Pm": 3.63}, "method": "Learned potentials made this structure. NEP89 quenched the two films, and PET-MAD relaxed them, and then, with every mass set to 25 u, melted the middle of the stack at 5000 K, held it at 3200 K for 4.5 ps, cooled it to 1400 K in 9 ps and then to 100 K, and relaxed it. r²SCAN in our DFT code at 500 eV (PAW, Γ point, dipole correction) then relaxed it for up to 12 steps, towards 0.12 eV/Å. Atoms tagged 0 stayed where the potentials put them, and those tagged 2 moved as one body. The undoped stacks' and crystalline oxides' values were calculated beforehand in our DFT code, with the same PAW files. A threshold shift is the vacuum step of a blank, which is the same stack with a layer of HfO₂, less this stack's. The learned potential is poor for open 4f shells, so it melted La in place of Pm, and only the DFT relaxation tells the two apart. There Pm is trivalent, with its 4f electrons held in the core, so their levels are left out of the gap.", "check_against_measurements": "This method missed its check: for six elements, differences between mean shifts were 0.32 V off, where 0.25 was allowed and predicting no change gives 0.44. That supports a large change's direction, and not its size. The other quantities are unchecked. No measured shift was compared for Mo. No measured shift was compared for Pm.", "limits": "There is no silicon channel, gate metal or fixed charge, and the layer was put at the interface by hand. The potentials have no explicit long-range electrostatics. PET-MAD's energies favour large dipoles more than r²SCAN's do, so it probably exaggerates differences between layers. The slab's free faces can set its gap. The melt's height is fixed by an assumed volume for each oxide, which the added thickness mostly repeats.", "note": "This is one small glass. Its step scatters from glass to glass by 0.6 to 1.2 V, depending on the layer, so only the mean of many is a prediction. A state's shares are as our DFT code divides it among the atoms, and another division would give other shares.", "caution": "Some of these results are doubtful; see the notes after them.", "zero_of_the_shifts": "The blank only adds HfO₂ to HfO₂, which should shift nothing, yet its vacuum step lies 0.26 ± 0.05 V from that of the stack with no layer, for an unknown cause. So the zero of these shifts is unsure by about that much, and those from the blank were mostly more negative than the measured ones.", "threshold_shift_of_all_cells_V": {"mean": -0.366, "standard_error": 0.074, "cells": 124, "mean_from_the_stack_with_no_layer": -0.095}, "r2SCAN": {"vacuum_step_hafnia_less_silica_eV": -1.657, "slab_gap_eV": 3.176, "highest_filled_state_shares": {"Si": 0.0, "O": 0.96, "Hf": 0.04, "Pm": 0.0, "Mo": 0.0}, "lowest_empty_state_shares": {"Si": 0.0, "O": 0.4, "Hf": 0.01, "Pm": 0.04, "Mo": 0.55}, "threshold_shift_V": -0.255, "largest_force_left_eV_per_angstrom": 0.086, "dopants": {"Mo": {"effective_coordination_number": 3.84, "oxygen_bond_angstrom": 1.778, "share_of_its_oxygens_on_Si": 0.12, "share_of_its_oxygens_on_Hf": 0.31}, "Pm": {"effective_coordination_number": 6.66, "oxygen_bond_angstrom": 2.442, "share_of_its_oxygens_on_Si": 0.09, "share_of_its_oxygens_on_Hf": 0.59}}, "Si_O_Si_bridges": 46, "oxygens_on_one_Si": 4, "O_O_bonds": 0}, "structure_from_the_learned_potentials": {"cell_angstrom": [10.5, 10.5, 30.0], "elements": "Si Si O O O O Si Si O Si Si Si O O Si O O O O O Si Si Si O Si Si O O Si Si O Si O O O O O Si Si O O O O O O O O O O O Si O Si O O O Si O O O Si O O O O O O O O Si Si O O O O O O O O Hf Hf O Hf Hf O O Hf O O Hf Hf O O O Hf O O O O O O O Hf O O Hf Hf Hf Hf O O Hf Hf O O O Hf Hf O O O O O O Hf O O Hf Hf O O O O Hf O O Hf O O O Hf O Hf O O O O Pm O O Mo O O O O Pm Mo O O O O O O Pm O O Mo Mo O Pm", "tags": "01010001011101111101010101100000111011110001101110110101101000011001101012222211222222211221121212121111111222211221222111212212121221111122111111111111111111111111111111", "positions_angstrom": [[0.085, 1.847, 6.332], [1.08, 8.211, 9.42], [5.733, 1.923, 8.995], [1.438, 2.549, 11.301], [9.48, 2.924, 5.701], [9.494, 8.159, 6.272], [8.336, 3.964, 6.328], [1.187, 9.274, 12.396], [6.788, 7.422, 6.043], [3.062, 2.751, 11.34], [6.855, 1.689, 10.127], [4.972, 0.19, 11.929], [6.843, 3.628, 5.754], [3.185, 6.668, 11.527], [4.503, 7.604, 11.283], [3.334, 4.057, 12.294], [5.695, 6.708, 11.913], [10.177, 8.781, 12.643], [8.656, 5.58, 6.224], [7.897, 7.515, 12.936], [0.212, 9.227, 6.624], [0.235, 3.664, 11.348], [4.4, 2.756, 8.6], [2.281, 5.973, 13.902], [8.275, 7.118, 6.704], [8.723, 7.372, 9.823], [1.477, 9.07, 10.784], [4.267, 8.167, 5.261], [3.259, 9.254, 6.011], [3.869, 7.798, 8.38], [1.657, 8.867, 5.9], [5.261, 3.991, 6.015], [7.445, 2.249, 13.686], [8.036, 6.167, 10.686], [3.874, 2.18, 14.648], [4.216, 2.88, 5.39], [4.448, 9.147, 11.838], [7.037, 0.656, 13.976], [7.242, 6.284, 12.112], [3.589, 3.249, 9.885], [1.594, 2.156, 5.783], [10.28, 0.24, 6.136], [2.362, 7.375, 8.808], [4.774, 7.83, 9.705], [2.258, 8.482, 13.319], [8.092, 7.309, 8.325], [8.352, 1.578, 9.48], [3.822, 1.339, 11.665], [6.999, 2.926, 11.186], [3.715, 9.208, 7.582], [7.837, 3.325, 12.521], [10.345, 7.202, 9.759], [5.203, 6.975, 5.94], [7.402, 4.86, 12.887], [8.313, 3.641, 7.909], [8.003, 10.158, 13.089], [8.596, 8.854, 12.34], [0.012, 2.103, 7.934], [8.41, 8.742, 10.699], [4.516, 6.73, 7.38], [3.172, 1.799, 6.06], [5.078, 5.465, 5.315], [3.427, 1.845, 7.671], [0.97, 5.065, 11.782], [10.035, 3.702, 9.891], [3.462, 0.288, 5.504], [4.916, 3.97, 7.627], [5.538, 0.397, 13.42], [6.249, 0.403, 10.922], [9.313, 2.744, 8.802], [2.471, 5.459, 12.373], [0.502, 9.185, 8.242], [1.013, 3.06, 14.105], [4.367, 4.099, 22.926], [1.891, 2.344, 24.684], [4.7, 5.849, 24.738], [9.949, 2.342, 24.738], [1.891, 5.846, 24.684], [2.318, 1.352, 18.723], [9.606, 5.516, 19.092], [3.257, 9.346, 23.211], [7.14, 9.347, 24.682], [5.845, 7.595, 24.312], [0.593, 4.091, 24.313], [4.367, 0.597, 22.927], [1.839, 7.596, 22.725], [0.592, 7.592, 24.312], [0.542, 1.813, 20.867], [8.232, 2.068, 21.062], [0.595, 0.592, 24.314], [8.508, 9.345, 23.211], [7.68, 4.447, 18.844], [2.998, 2.433, 21.116], [9.619, 0.593, 22.926], [0.916, 2.601, 17.859], [7.09, 7.592, 22.725], [4.448, 0.611, 19.83], [1.891, 9.344, 24.684], [1.496, 1.194, 16.099], [7.141, 5.848, 24.685], [10.043, 3.298, 16.528], [3.052, 9.156, 21.125], [6.792, 4.428, 20.62], [10.259, 3.623, 19.304], [9.952, 1.186, 18.308], [0.908, 7.734, 20.702], [1.197, 3.748, 20.803], [3.256, 5.848, 23.211], [5.842, 0.595, 24.313], [4.699, 9.345, 24.738], [7.137, 2.344, 24.683], [2.757, 5.797, 18.189], [7.565, 7.775, 20.389], [9.95, 5.843, 24.736], [1.84, 4.095, 22.728], [0.538, 5.671, 20.71], [8.506, 2.342, 23.212], [8.507, 5.843, 23.21], [4.697, 2.348, 24.739], [8.337, 9.606, 21.056], [2.224, 7.435, 19.309], [3.346, 5.968, 21.141], [9.617, 4.091, 22.927], [5.708, 2.719, 20.409], [3.257, 2.347, 23.211], [7.089, 0.594, 22.726], [5.828, 8.996, 20.568], [5.842, 4.096, 24.314], [9.485, 0.699, 20.207], [7.087, 4.097, 22.728], [5.96, 6.242, 20.35], [1.84, 0.597, 22.726], [9.618, 7.594, 22.924], [4.242, 7.565, 20.354], [7.167, 7.956, 18.447], [0.753, 5.653, 17.793], [6.322, 0.594, 20.624], [7.265, 0.548, 18.872], [4.368, 7.597, 22.924], [9.949, 9.343, 24.738], [2.251, 0.487, 20.554], [8.352, 5.765, 21.055], [4.029, 2.614, 19.24], [1.414, 8.49, 15.871], [2.902, 6.319, 16.257], [8.763, 6.153, 17.239], [9.609, 7.539, 19.726], [6.173, 5.872, 17.495], [2.27, 3.887, 19.127], [4.466, 7.296, 18.344], [4.142, 3.067, 16.056], [9.591, 1.115, 14.866], [6.97, 0.435, 15.585], [6.883, 7.745, 15.813], [2.467, 3.675, 16.589], [5.836, 9.53, 17.373], [2.703, 7.783, 15.048], [9.667, 7.111, 14.918], [5.396, 4.254, 15.704], [4.507, 4.489, 18.362], [0.564, 9.776, 20.432], [4.807, 1.924, 17.333], [4.133, 8.667, 15.514], [8.232, 1.906, 16.972], [1.261, 0.292, 13.058], [9.466, 3.313, 12.334], [8.632, 7.692, 16.221], [0.76, 1.383, 14.521], [9.112, 9.24, 16.77], [0.515, 5.136, 15.478]]}, "structure_after_r2SCAN": {"cell_angstrom": [10.5, 10.5, 30.0], "elements": "Si Si O O O O Si Si O Si Si Si O O Si O O O O O Si Si Si O Si Si O O Si Si O Si O O O O O Si Si O O O O O O O O O O O Si O Si O O O Si O O O Si O O O O O O O O Si Si O O O O O O O O Hf Hf O Hf Hf O O Hf O O Hf Hf O O O Hf O O O O O O O Hf O O Hf Hf Hf Hf O O Hf Hf O O O Hf Hf O O O O O O Hf O O Hf Hf O O O O Hf O O Hf O O O Hf O Hf O O O O Pm O O Mo O O O O Pm Mo O O O O O O Pm O O Mo Mo O Pm", "tags": "01010001011101111101010101100000111011110001101110110101101000011001101012222211222222211221121212121111111222211221222111212212121221111122111111111111111111111111111111", "positions_angstrom": [[0.085, 1.847, 6.332], [1.073, 8.18, 9.398], [5.733, 1.923, 8.995], [1.456, 2.496, 11.234], [9.48, 2.924, 5.701], [9.494, 8.159, 6.272], [8.336, 3.964, 6.328], [1.275, 9.191, 12.382], [6.788, 7.422, 6.043], [3.081, 2.702, 11.306], [6.864, 1.626, 10.1], [4.992, 0.123, 11.851], [6.843, 3.628, 5.754], [3.255, 6.587, 11.524], [4.556, 7.541, 11.268], [3.34, 3.99, 12.282], [5.786, 6.696, 11.904], [10.261, 8.751, 12.682], [8.656, 5.58, 6.224], [8.058, 7.364, 12.93], [0.212, 9.227, 6.624], [0.258, 3.611, 11.325], [4.4, 2.756, 8.6], [2.248, 5.9, 13.858], [8.275, 7.118, 6.704], [8.755, 7.283, 9.803], [1.5, 8.992, 10.769], [4.267, 8.167, 5.261], [3.259, 9.254, 6.011], [3.869, 7.798, 8.38], [1.657, 8.867, 5.9], [5.261, 3.991, 6.015], [7.536, 2.098, 13.694], [8.075, 6.067, 10.654], [4.187, 2.244, 14.34], [4.216, 2.88, 5.39], [4.445, 9.087, 11.801], [7.081, 0.5, 13.892], [7.313, 6.186, 12.097], [3.597, 3.266, 9.873], [1.594, 2.156, 5.783], [10.28, 0.24, 6.136], [2.362, 7.375, 8.808], [4.796, 7.785, 9.688], [2.32, 8.421, 13.347], [8.092, 7.309, 8.325], [8.36, 1.555, 9.446], [3.858, 1.288, 11.583], [7.008, 2.804, 11.219], [3.715, 9.208, 7.582], [7.875, 3.209, 12.53], [10.373, 7.122, 9.699], [5.203, 6.975, 5.94], [7.432, 4.751, 12.866], [8.313, 3.641, 7.909], [8.022, 10.043, 12.967], [8.691, 8.736, 12.323], [0.012, 2.103, 7.934], [8.486, 8.639, 10.695], [4.516, 6.73, 7.38], [3.172, 1.799, 6.06], [5.078, 5.465, 5.315], [3.427, 1.845, 7.671], [0.995, 5.016, 11.722], [10.025, 3.697, 9.888], [3.462, 0.288, 5.504], [4.916, 3.97, 7.627], [5.58, 0.316, 13.335], [6.258, 0.3, 10.826], [9.313, 2.744, 8.802], [2.486, 5.393, 12.342], [0.502, 9.185, 8.242], [1.148, 2.997, 13.971], [4.87, 3.622, 22.662], [2.393, 1.867, 24.419], [5.202, 5.372, 24.473], [10.452, 1.865, 24.474], [2.394, 5.369, 24.42], [2.751, 0.938, 18.472], [10.005, 5.031, 18.887], [3.76, 8.869, 22.946], [7.642, 8.87, 24.418], [6.347, 7.118, 24.048], [1.096, 3.614, 24.049], [4.87, 0.12, 22.662], [2.342, 7.12, 22.461], [1.095, 7.115, 24.048], [1.05, 1.358, 20.669], [8.697, 1.579, 20.8], [1.098, 0.115, 24.049], [9.01, 8.868, 22.946], [8.087, 3.998, 18.616], [3.507, 1.951, 20.854], [10.122, 0.116, 22.661], [1.317, 2.219, 17.637], [7.592, 7.115, 22.461], [4.933, 0.139, 19.448], [2.393, 8.867, 24.419], [1.865, 0.97, 15.83], [7.644, 5.37, 24.421], [10.398, 2.857, 16.361], [3.588, 8.714, 20.868], [7.219, 3.969, 20.373], [10.685, 3.161, 19.146], [10.472, 0.712, 18.141], [1.369, 7.247, 20.46], [1.673, 3.303, 20.566], [3.759, 5.371, 22.946], [6.345, 0.118, 24.049], [5.202, 8.868, 24.473], [7.64, 1.867, 24.418], [3.188, 5.358, 17.935], [8.054, 7.334, 20.139], [10.453, 5.366, 24.471], [2.342, 3.618, 22.463], [0.99, 5.218, 20.521], [9.009, 1.865, 22.947], [9.01, 5.366, 22.946], [5.2, 1.872, 24.474], [8.831, 9.137, 20.802], [2.707, 6.985, 19.083], [3.855, 5.494, 20.874], [10.12, 3.614, 22.662], [6.162, 2.256, 20.149], [3.76, 1.87, 22.946], [7.592, 0.117, 22.462], [6.32, 8.544, 20.279], [6.345, 3.619, 24.05], [10.028, 0.237, 20.023], [7.59, 3.62, 22.463], [6.448, 5.815, 20.04], [2.342, 0.12, 22.461], [10.121, 7.117, 22.659], [4.727, 7.114, 20.087], [7.709, 7.534, 18.172], [1.16, 5.184, 17.671], [6.795, 0.154, 20.331], [7.627, 0.077, 18.559], [4.871, 7.12, 22.66], [10.452, 8.866, 24.473], [2.76, 0.027, 20.272], [8.807, 5.292, 20.804], [4.487, 2.173, 18.942], [1.682, 8.409, 15.995], [3.089, 6.145, 16.111], [9.183, 5.734, 17.051], [10.075, 7.08, 19.482], [6.657, 5.455, 17.365], [2.722, 3.436, 18.892], [4.976, 6.929, 18.063], [4.512, 2.966, 15.82], [9.82, 0.797, 14.661], [7.082, 0.11, 15.464], [7.203, 7.362, 15.708], [2.826, 3.53, 16.385], [6.133, 9.077, 17.192], [2.853, 7.68, 15.036], [10.003, 6.928, 14.962], [5.748, 4.205, 15.537], [4.948, 4.102, 18.143], [1.072, 9.305, 20.212], [5.097, 1.667, 16.974], [4.358, 8.475, 15.458], [8.762, 1.133, 16.73], [1.451, 0.253, 12.908], [9.503, 3.216, 12.319], [8.911, 7.446, 16.235], [0.958, 1.301, 14.369], [9.224, 9.121, 16.596], [0.763, 4.889, 15.446]]}, "notes_on_the_results": {"known_limit": "Where our DFT code holds a lanthanide's 4f shell in the core, it uses pslibrary's PAW files with an added f projector. That projector was set by agreement with VASP, so a repeat in VASP isn't wholly independent. "}, "run_times": ["melt and quench of 2 cells with the learned potential PET-MAD, 64 runs (170 atoms): 2,472 to 7,018 s each on 4 vCPUs (AMD EPYC, Intel Xeon).", "r²SCAN relaxation in our DFT code, 126 runs (170 atoms): 130 to 1,284 s each on 16 vCPUs (AMD EPYC, Intel Xeon).", "HSE06 single point in our DFT code, 4 runs (170 atoms): 498 to 1,972 s each on 16 vCPUs (AMD EPYC, Intel Xeon)."]}